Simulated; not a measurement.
{"formula": "NiAl2O4", "space_group": "Cm", "property": "effective masses", "method": {"name": "r²SCAN+U without spin–orbit coupling or phonons, as the bare bands' conductivity masses, averaged over each edge's carriers at 300 K", "program": "The DFT code and BoltzTraP2 26.3.1"}, "notes": ["A carrier's mass is the harmonic mean over directions.", "The distance to the next band is the least at one k-point, among the states within 0.1 eV of the edge.", "The moments are held in their order, which a real crystal may have lost at 300 K. Another order, even of nearly the same energy, can halve or double a heavy mass.", "Values are capped at 50 mₑ. A heavier mass is only rough, and the interpolation's noise can make it far too light.", "These masses can depend strongly on the U, and with the same U two codes differed by a quarter in one of our tests. Real carriers in such a crystal may hop as small polarons, which are left out.", "The remaining notes are on the crystal's structure and ground state.", "In our tests on oxides of divalent Mn or Ni, the gap in r²SCAN with a U was mostly too narrow, by up to 1.8 eV.", "r²SCAN+U can choose the wrong magnetic order, or give one to a crystal that really has none."], "caution": "Some of these results are doubtful; see the notes after them.", "structure": {"cell": {"a": 9.864, "b": 5.725, "c": 23.351, "beta": 98.43}, "sites": [["Ni", "2a", 0, 0, 0], ["Ni", "2a", 0.0091, 0, 0.5004], ["Ni", "2a", 0.0842, 0, 0.2251], ["Ni", "2a", 0.1995, 0, 0.0996], ["Ni", "2a", 0.2073, 0, 0.6002], ["Ni", "2a", 0.4053, 0, 0.7001], ["Ni", "2a", 0.6034, 0, 0.8], ["Ni", "2a", 0.6102, 0, 0.3007], ["Ni", "2a", 0.8017, 0, 0.8997], ["Ni", "2a", 0.8107, 0, 0.4], ["Al", "2a", 0.1408, 0, 0.3733], ["Al", "2a", 0.2731, 0, 0.8263], ["Al", "2a", 0.3303, 0, 0.9734], ["Al", "2a", 0.4084, 0, 0.2025], ["Al", "2a", 0.4812, 0, 0.4278], ["Al", "2a", 0.5372, 0, 0.5736], ["Al", "2a", 0.6691, 0, 0.025], ["Al", "2a", 0.7359, 0, 0.1762], ["Al", "2a", 0.877, 0, 0.6267], ["Al", "2a", 0.9334, 0, 0.7733], ["Al", "4b", 0.0515, 0.2499, 0.8996], ["Al", "4b", 0.1552, 0.25, 0.7], ["Al", "4b", 0.2589, 0.2502, 0.5002], ["Al", "4b", 0.3626, 0.2484, 0.3009], ["Al", "4b", 0.4504, 0.2521, 0.0993], ["O", "2a", 0.0351, 0, 0.1404], ["O", "2a", 0.0598, 0, 0.6541], ["O", "2a", 0.1474, 0, 0.9464], ["O", "2a", 0.1681, 0, 0.4525], ["O", "2a", 0.2459, 0, 0.7478], ["O", "2a", 0.281, 0, 0.2545], ["O", "2a", 0.3544, 0, 0.5466], ["O", "2a", 0.3601, 0, 0.0528], ["O", "2a", 0.4542, 0, 0.3502], ["O", "2a", 0.4557, 0, 0.8537], ["O", "2a", 0.5455, 0, 0.1496], ["O", "2a", 0.5646, 0, 0.6525], ["O", "2a", 0.6418, 0, 0.9467], ["O", "2a", 0.6643, 0, 0.4545], ["O", "2a", 0.7507, 0, 0.7465], ["O", "2a", 0.7692, 0, 0.2535], ["O", "2a", 0.8499, 0, 0.5482], ["O", "2a", 0.8491, 0, 0.0532], ["O", "2a", 0.9587, 0, 0.3453], ["O", "2a", 0.9611, 0, 0.8523], ["O", "4b", 0.0144, 0.2471, 0.7469], ["O", "4b", 0.091, 0.2548, 0.0527], ["O", "4b", 0.1181, 0.253, 0.5472], ["O", "4b", 0.1927, 0.2468, 0.8533], ["O", "4b", 0.2209, 0.2468, 0.3468], ["O", "4b", 0.2964, 0.2531, 0.6536], ["O", "4b", 0.3146, 0.239, 0.1509], ["O", "4b", 0.4, 0.2478, 0.4539], ["O", "4b", 0.4108, 0.2473, 0.9468], ["O", "4b", 0.4923, 0.2301, 0.2508]], "relaxed_in": "r²SCAN+U (U = 2.4 eV on Ni)", "starting_structure": "a calculated one from the Materials Project"}, "values": {"electron_mass_mₑ": 20, "electron_masses_by_direction_mₑ": {"along b": 7.1, "along a": "over 50", "normal to the ab plane": "over 50"}, "electron_density_of_states_mass_mₑ": 6.0, "effective_density_of_conduction_states_at_300_K_per_cm3": 3.7e+20, "distance_to_the_next_conduction_band_of_its_spin_eV": 0.07, "hole_mass_mₑ": "over 50", "hole_masses_by_direction_mₑ": {"at 2° from a": "over 50", "along b": "over 50", "at 2° from the normal to the ab plane": "over 50"}, "hole_density_of_states_mass_mₑ": 11, "effective_density_of_valence_states_at_300_K_per_cm3": 9.6e+20, "distance_to_the_next_valence_band_of_its_spin_eV": 0.21}, "ground_state": {"method": "r²SCAN+U", "program": "dft", "energy_above_hull_meV_per_atom": 25, "magnetic_order": "antiferromagnetic"}, "notes_on_the_results": {"notes": ["Electrons: 7.10 mₑ along b, 92 along a and over 100000 normal to the ab plane, with a harmonic mean of 19.8. Their density-of-states mass, with all bands and valleys, is 6.01 mₑ. At the edge's own wavevector, the next band of its spin lies 0.13 eV higher. Among the states within 0.1 eV of the edge, that vertical distance falls to about 0.07 eV.", "Holes: 73 mₑ at 2° from a, 210 along b and 1600 at 2° from the normal to the ab plane, with a harmonic mean of 160. Their density-of-states mass, with all bands and valleys, is 11.4 mₑ. At the edge's own wavevector, the next band of its spin lies 0.28 eV lower. Among the states within 0.1 eV of the edge, that vertical distance falls to about 0.21 eV.", "The magnetic cell is twice as large as the crystal's primitive cell. That folds the bands, so the next band can be the same one, brought from another wavevector.", "The remaining notes are on the crystal's structure and ground state.", "The crystal lies 25 meV per atom above another structure of this formula, one from OQMD in space group P4_122."], "on_the_method": {"known_error": "We have no test on magnets or on bands as narrow as its electrons' and holes', whose masses depend strongly on the functional and the U, and whose real carriers often hop as small polarons."}}, "run_times": {"this_property": ["r²SCAN+U single point with band energies, 11 runs (140 atoms, 32 k-points, spin-polarised): from 2.9 min (bands at 1 k-point) to 16 min (bands at 80 k-points) on 16 vCPUs (AMD EPYC), summing to 2.1 h.", "BoltzTraP2, band interpolation and Boltzmann transport (140 atoms, 16 bands, 60 irreducible k-points): 3 s on 4 vCPUs (Intel Xeon).", "Together these used 34 vCPU-hours."]}}